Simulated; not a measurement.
{"formula": "SrAg3Co4O12", "space_group": "Im-3", "property": "plasma frequency and Fermi velocity", "method": {"name": "r²SCAN+U (U = 2.3 eV on Co)", "program": "The DFT code and BoltzTraP2 26.3.1", "known_error": "In our tests on 28 metals, its plasma frequencies missed the measured ones by 13% in the median and were mostly too high, most of all in the magnets Fe and FeSn, at 1.7 and 2.6 times the measured."}, "notes": ["BoltzTraP2 interpolated the bands from 148 irreducible k-points. The sums over the Fermi surface are at 300 K, without spin–orbit coupling. The plasma frequency is Drude's, unscreened. All electrons are taken to have one mean free path λ, which isn't calculated. Correlations that make electrons heavier are left out.", "These figures depend on the U, and this method can leave a real Mott insulator metallic.", "These are the figures of the magnetic order that is given, and can change much with that order.", "The remaining notes are on the crystal's structure and ground state.", "r²SCAN+U can choose the wrong magnetic order, or give one to a crystal that really has none."], "caution": "The crystal's structure or ground state is in some doubt; see the notes after the results.", "values": {"plasma_frequency_eV": 2.87, "rms_fermi_velocity_1e5_m_per_s": 5.22, "resistivity_times_mean_free_path_1e-16_ohm_m2": 31.9, "spin_polarisation_of_current_percent": 100}, "structure": {"cell": {"a": 7.423}, "sites": [["Ag", "6b", 0, 0.5, 0.5], ["Sr", "2a", 0, 0, 0], ["Co", "8c", 0.25, 0.25, 0.25], ["O", "24g", 0, 0.186, 0.3014]], "relaxed_in": "r²SCAN+U (U = 2.3 eV on Co)", "starting_structure": "a calculated one from the Open Quantum Materials Database"}, "ground_state": {"method": "r²SCAN+U", "program": "dft", "energy_above_hull_meV_per_atom": 71, "magnetic_order": "ferromagnetic"}, "notes_on_the_results": {"notes": ["The mean plasma frequency is 2.87 eV for the majority spin and 0.00 eV for the minority spin, which add in squares. In these sums the two spins have 0.12 and 0.00 states per eV and atom. With one relaxation time, the current's spin polarisation is 100%, in favour of the majority spin.", "The remaining notes are on the crystal's structure and ground state.", "The Co ions lie on a symmetry axis and, by a rough count from the net moment, may have their d level partly filled, and no run started from a Jahn–Teller distortion that alternates from ion to ion. So r²SCAN+U could have missed a gap that needs such a distortion, or an order of the orbitals or charges.", "The crystal comes out as a metal with its U, which suits insulators: a U favours moments, and an order of charges or orbitals that would open a gap can be missed."]}, "run_times": {"this_property": ["r²SCAN+U single point with band energies, 5 runs (20 atoms, 8×8×8 k-mesh, spin-polarised): from 19 s (bands at 24 k-points) to 94 s (bands at 320 k-points) on 16 vCPUs (Intel Xeon), summing to 4.4 min.", "BoltzTraP2, band interpolation and Boltzmann transport, 3 runs (20 atoms, 7 bands): from 5 s (148 irreducible k-points) to 6 s (61 irreducible k-points) on 4 vCPUs (Intel Xeon), summing to 17 s.", "Together these used 72 vCPU-minutes."]}}